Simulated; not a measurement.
{"series": "The hops that limit the travel of guests between the sites in 4H-SiC, at the charge +1", "what_changes": "the guest", "about": "These values are gathered from the members' own records, and the series may have further members that aren't given here. A pair of members is compared in the methods that have both. The methods disagree on it if two put it in opposite orders, each by more than any stated margin, and it's otherwise too close to tell if one is within that margin. Signs are counted likewise. A percentage is null where the mean size is within the margin. Agreement between methods doesn't show that they're right.", "quantities": [{"quantity": "the migration volume, in Å³", "methods_and_checks": ["Plane-wave PAW DFT, from supercells' stresses, with each method on its own lattice. This kind missed its check against measurements. The main methods missed five measured migration volumes, all small, by 93% of their mean size on average. Only one was in a host with a gap, germanium, where r²SCAN has the right sign but over twice the size. No saddle's anisotropy was checked. A migration volume can depend on the supercell's size, mostly in oxides and Ge. In r²SCAN a larger supercell changed 13 of 77 migration volumes by over 10% and 0.5 Å³, with a median of 19% among those. Ten of them were among the 32 in oxides, and two among the five in Ge."], "members": [{"member": "an interstitial Ag", "r²SCAN": 1.6, "HSE06": 1.6, "PBEsol": 1.6}, {"member": "an interstitial Al", "note": "In its lowest form the added Al has taken a site of Si, and the atom between the sites is the Si that it ousted.", "r²SCAN": 0.9, "HSE06": 0.8, "PBEsol": 0.8}, {"member": "an interstitial As", "note": "The atom that moves most is Si. By the search, a change of spin on the way could lower the barrier. In its lowest form the added As has taken a site of C, and the lattice nearby has made room for the C that it ousted.", "r²SCAN": -6.1, "HSE06": -6.1, "PBEsol": -5.9}, {"member": "an interstitial Au", "r²SCAN": 2.6, "HSE06": 2.7, "PBEsol": 2.8}, {"member": "an interstitial B", "r²SCAN": 7.7, "HSE06": 8.2, "PBEsol": 8.8}, {"member": "an interstitial Cl", "note": "The atom that moves most is Si.", "r²SCAN": 2.2, "HSE06": 1.9, "PBEsol": 2.1}, {"member": "an interstitial Co", "r²SCAN": 6.2, "HSE06": 6.1, "PBEsol": 6.2}, {"member": "an interstitial Cr", "note": "By the search, a change of spin on the way could lower the barrier.", "r²SCAN": 8.5, "HSE06": 8.4, "PBEsol": 8.1}, {"member": "an interstitial Cu", "r²SCAN": 1.9, "HSE06": 1.9, "PBEsol": 1.8}, {"member": "an interstitial Ga", "note": "In its lowest form the added Ga has taken a site of Si, and the atom between the sites is the Si that it ousted.", "r²SCAN": 2.1, "HSE06": 1.9, "PBEsol": 1.9}, {"member": "an interstitial H", "r²SCAN": -0.8, "HSE06": -0.8, "PBEsol": -0.7}, {"member": "an interstitial K", "r²SCAN": 0.5, "HSE06": 0.4, "PBEsol": 0.2}, {"member": "an interstitial Li", "r²SCAN": 1.6, "HSE06": 1.5, "PBEsol": 1.6}, {"member": "an interstitial Mo", "note": "The atom that moves most is Si.", "r²SCAN": 4.7, "HSE06": 4.9, "PBEsol": 4.5}, {"member": "an interstitial Na", "r²SCAN": 3.3, "HSE06": 3.4, "PBEsol": 3.3}], "agreement": {"margin": 0.7, "all methods": {"on_each_member's_sign": {"agree": 13, "disagree": 0, "too_close_to_tell": 2}, "on_each_pair's_order": {"agree": 87, "disagree": 0, "too_close_to_tell": 18}}, "HSE06 against r²SCAN": {"on_each_member's_sign": {"agree": 14, "disagree": 0, "too_close_to_tell": 1}, "on_each_pair's_order": {"agree": 87, "disagree": 0, "too_close_to_tell": 18}, "mean_difference": -0.00667, "mean_absolute_difference_as_percent_of_the_mean_size": 3.7, "mean_absolute_difference_in_changes_between_members_as_percent_of_their_mean_size": 5.1}, "PBEsol against r²SCAN": {"on_each_member's_sign": {"agree": 13, "disagree": 0, "too_close_to_tell": 2}, "on_each_pair's_order": {"agree": 87, "disagree": 0, "too_close_to_tell": 18}, "mean_difference": 0.0133, "mean_absolute_difference_as_percent_of_the_mean_size": 5.9, "mean_absolute_difference_in_changes_between_members_as_percent_of_their_mean_size": 8.5}}}]}